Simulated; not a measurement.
{"formula": "C4H6EuN3O7", "space_group": "P3_221", "property": "orbital make-up of the electronic states", "method": {"name": "r²SCAN+rVV10, with Löwdin's projections of the states", "program": "our DFT code", "known_error": "In our tests on 61 crystals, our DFT code and VASP agreed within 0.05 eV on a centre and 1 point on a share nine times in ten, but another choice of orbitals often changes a share by 10 to 60% of itself, and typically moves a centre by 0.1 eV, or by 0.3 for an early metal's d and 0.7 for a metal's p."}, "notes": ["Our DFT code projects the states on free atoms' orbitals, made orthogonal by Löwdin's method, and our own script averages over energy, so counts and shares are approximate.", "A shell's centre is the mean energy of the middle 80% of its filled states, over all its element's atoms, and its marks are the means around their 10% and 90% points. Its count includes its share of the bonds, so a formally empty shell has one too.", "Energies are from the valence-band top, and states are counted down to −12 eV. A shell may have gaps between its marks, so its centre is a mean and needn't be a level. Weight in a distant band can pull a mark far out, and the centre too.", "The shares of the highest filled and the lowest empty state are means over any states that are degenerate with them. Those within 0.3 eV can differ, since a flatter band nearby can outweigh that state.", "The rest of the states lies in shells that aren't named, such as most elements' outer s, or in no orbital, as between the atoms. Most metals' empty p shells aren't projected on, so their neighbours' counts and shares take in part of that weight.", "The d shell of Eu is wide enough to take in part of the neighbours' states, so its weight in the filled states can be too high.", "These states are calculated without spin–orbit coupling, which would split Eu 4f.", "The remaining notes are on the crystal's structure and ground state.", "r²SCAN puts Eu's filled 4f levels too high, which narrows the gap of a compound of divalent Eu or closes it, and its volume can be 5% too small. It also binds trivalent Eu too weakly, by about 0.6 eV for each Eu atom beyond its usual error, in our test against measurement.", "Beside the open 4f shell of trivalent Ce, Eu or Yb, the gap in r²SCAN+rVV10 usually opens at the 4f levels, and was 4 to 8 times too narrow in our tests on five oxides.", "r²SCAN+rVV10 can choose the wrong magnetic order, or give one to a crystal that really has none."], "caution": "Some of these results are doubtful; see the notes after them.", "values": {"filled_shells": {"Eu 5d": {"electrons_per_atom": 1.2, "centre_eV": -3.39, "lower_mark_eV": -7.3, "upper_mark_eV": -0.9}, "Eu 4f": {"electrons_per_atom": 6.2, "centre_eV": -0.87, "lower_mark_eV": -1.5, "upper_mark_eV": -0.2}, "C 2p": {"electrons_per_atom": 2.2, "centre_eV": -5.41, "lower_mark_eV": -10.1, "upper_mark_eV": -0.6}, "O 2p": {"electrons_per_atom": 4.8, "centre_eV": -3.01, "lower_mark_eV": -7.0, "upper_mark_eV": -0.6}, "N 2p": {"electrons_per_atom": 3.3, "centre_eV": -3.45, "lower_mark_eV": -9.0, "upper_mark_eV": -0.6}, "H 1s": {"electrons_per_atom": 0.4, "centre_eV": -6.48, "lower_mark_eV": -7.1, "upper_mark_eV": -3.5}}, "shares_within_0.3_eV_of_the_valence_band_top_percent": {"O 2p": 46, "Eu 4f": 30, "C 2p": 11, "N 2p": 10, "Eu 5d": 1, "the rest": 2}, "shares_within_0.3_eV_of_the_conduction_band_bottom_percent": {"Eu 4f": 87, "O 2p": 9, "N 2p": 2, "C 2p": 1, "the rest": 2}, "shares_of_the_highest_filled_state_percent": {"O 2p": 41, "Eu 4f": 34, "N 2p": 13, "C 2p": 6, "Eu 5d": 1, "the rest": 4}, "shares_of_the_lowest_empty_state_percent": {"Eu 4f": 93, "O 2p": 4, "N 2p": 2, "the rest": 1}, "other_spins_edge_below_the_valence_band_top_eV": 0.04, "other_spins_edge_above_the_conduction_band_bottom_eV": 0.1, "top_and_bottom_have_opposite_spins": false}, "structure": {"cell": {"a": 8.711, "c": 9.732}, "sites": [["Eu", "3a", 0.2253, 0, "2/3"], ["C", "6c", 0.0412, 0.7121, 0.3972], ["C", "6c", 0.098, 0.6219, 0.4952], ["O", "3b", 0.7553, 0, "1/6"], ["O", "6c", 0.0621, 0.465, 0.4768], ["O", "6c", 0.1823, 0.7122, 0.5992], ["O", "6c", 0.3387, 0.5209, 0.6656], ["N", "3a", 0.9263, 0, "2/3"], ["N", "6c", 0.0647, 0.8716, 0.433], ["H", "6c", 0.073, 0.721, 0.8909], ["H", "6c", 0.2893, 0.5986, 0.6489], ["H", "6c", 0.1322, 0.5368, 0.0181]], "relaxed_in": "r²SCAN+rVV10", "starting_structure": "a measured one from the Crystallography Open Database"}, "ground_state": {"method": "r²SCAN+rVV10", "program": "our DFT code", "energy_above_hull_meV_per_atom": 148, "magnetic_order": "ferrimagnetic", "kind_of_order_is_decided_in_this_method": false}, "notes_on_the_results": {"notes": ["What a shell has below the lowest energy that is counted, as in the 2s bands of N, O and F, is left out, so its count can be short. That limit may run through a band here, so the marks and centres of C 2p may depend on it.", "The remaining notes are on the crystal's structure and ground state.", "The crystal's relaxation moved far from the starting structure.", "Its Eu has a moment of about 6 μB, which marks it as trivalent, or nearly so. The real trivalent ion has no moment in its ground state, since its orbital moment, which is left out here, cancels its spin. r²SCAN+rVV10 also puts its one empty majority-spin 4f level at or just above the Fermi level, which closes any real gap or makes it far too narrow.", "The magnetic order is undecided, since the lowest states are too close to rank with confidence.", "Relaxing the crystal in its magnetic order failed or led to another order, so its structure is not its own minimum."]}, "run_times": {"this_property": ["Our DFT code, r²SCAN+rVV10 single point with density of states (63 atoms, 48 k-points, 384-point k-mesh for the density of states, spin-polarised): 32 min on 16 vCPUs (AMD EPYC)."]}}